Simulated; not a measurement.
{"property": "binding energies and charge levels of a defect pair", "host": "rhombohedral LaAlO₃", "formula": "LaAlO3", "space_group": "R-3c", "defect": "Hf on a site of Al next to Si on a site of Al", "symbol": "Hf_Al–Si_Al", "method": "The defects' values and the gaps are calculated by DFT, and not measured. The main ones are the hybrid HSE06's, with PBE0's and r²SCAN's beside them where those were obtained. The program is the DFT code, a plane-wave PAW code, at 420 eV, with one mean-value k-point in each supercell. In every functional the cell is held at r²SCAN's lattice, and the host's sites and the distances between them are r²SCAN's. At each charge r²SCAN relaxed many starts in the small cell (sites, bonds made or broken, spins and random moves), and the best of those in the main cell. HSE06 then relaxed the best few at the charges that might be stable, with further starts where a carrier might settle on one atom. PBE0, whose gap is wider, relaxed HSE06's lowest states again. Charged cells have Kumagai and Oba's correction (Phys. Rev. B 89, 195205), by our own code, with the static permittivity. Band edges are the perfect crystal's in the same functional, a hybrid's from a coarse mesh plus r²SCAN's change to a fine one, and they aren't shifted to the measured gap. As a check of the size, r²SCAN's lowest structures were relaxed again in the large cell. There is no spin–orbit coupling, dispersion term or vibrational energy. Each run's spin is collinear and fixed. Open shells with no net spin were tried only on dangling bonds in a covalent crystal, or where some moments had turned over by themselves. Holes on separate anions were mostly tried only with parallel spins, so their net spin is undecided.", "known_error": "Against 60 measured levels of pairs, most of them in Si and none a deep one in an oxide, this method's HSE06 missed by 0.09 eV on average and by at most 0.42, so close levels or spins may be in the wrong order, and 14 of the 60 came out metastable or at or beyond a band's edge. Against 18 measured binding energies HSE06 missed by 0.21 eV on average and by at most 0.74, nearly always binding too strongly. Other functionals' values weren't checked against measurements. Levels in wide-gap oxides and nitrides are probably less sure, since they move with the share of exact exchange. The large cell moved about 95% of r²SCAN's levels and bindings by 0.09 eV or less, though it tends to move a layered host's further. Searching 61 defects again, with three times the random moves, found a lower state in HSE06 for 5 of them, by 0.2 to 0.5 eV, and at 7 of 183 stable charges.", "definitions": "The two parts are nearest neighbours of their kinds of site, and an interstitial lies beside its partner or on an atom beside it. A binding energy is the separate parts' energy less the pair's, so it's positive where they attract. At a fixed charge the parts share it in the cheapest way that their counted states allow, which may leave a hole (h⁺) or an electron (e⁻) to the crystal. At a given Fermi level each has its own stable charge, and electrons come and go at that level. A neutral defect is the lowest of its neutral state and its charged ones with their carriers given to the crystal, at the band's edge or self-trapped. Each charge has the lowest sites, shape and spin that were found for it, so a level may join states on unlike sites. Levels are thermodynamic. Stable charges, structures and unlabelled values are HSE06's. A level at or just beyond an edge is of a localised state, and may lie inside the real gap, above all where HSE06's is too narrow. Another functional's values are for the same charges, from its own valence band, and may lie outside its own gap. They're left out where no such state was obtained in it, or its lowest isn't counted. A state isn't counted if a carrier has over 30% of its weight spread on the far half of the atoms, so shallow, hydrogen-like levels are missing, and such a donor or acceptor shows as charged across the gap. Nor is one in which the host breaks down at an extreme charge, by joining its anions with more holes than the parts bring or by further atoms leaving their sites, though most that have a milder charge's shape do count, as do most pairs with v_O at +2. Such states weren't searched in full. A state's energy is its cell's less the perfect cell's, with its electrons exchanged at the valence band's top and no reservoir for its atoms. Its nearest atoms are in Å from its middle. An atom's moment is the spin in its share of the cell, which can be a neighbour's dangling bond's. A small v is a vacancy.", "notes_with_values_in_HSE06_unless_they_name_another_method": [], "band_gap_eV": {"HSE06": 5.33, "PBE0": 6.08, "r2SCAN": 4.4}, "binding_energies": {"at_fixed_charge": [{"reaction": "Hf_Al(+1) + Si_Al(+1) → Hf_Al–Si_Al(+2)", "binding_eV": {"HSE06": -0.03, "PBE0": -0.03, "r2SCAN": -0.01, "r2SCAN_in_the_large_cell": -0.04}}], "by_fermi_level_in_HSE06": [{"fermi_level": "the valence band's top", "reaction": "Hf_Al(+1) + Si_Al(+1) → Hf_Al–Si_Al(+2)", "binding_eV": {"HSE06": -0.03}}, {"fermi_level": "mid-gap", "reaction": "Hf_Al(+1) + Si_Al(+1) → Hf_Al–Si_Al(+2)", "binding_eV": {"HSE06": -0.03}}, {"fermi_level": "the conduction band's bottom", "reaction": "Hf_Al(+1) + Si_Al(+1) → Hf_Al–Si_Al(+2)", "binding_eV": {"HSE06": -0.03}}], "between_neutral_defects_in_HSE06": {"binding_eV": {"HSE06": -0.03}, "with_their_carriers_in_the_crystal": ["Hf_Al–Si_Al(+2)", "Hf_Al(+1)", "Si_Al(+1)"]}, "further_apart_in_r2SCAN": {"charge": 2, "about": "Some pairings beyond nearest neighbours, on the nearest pair's kinds of site, each relaxed once at its spin, with no search. A negative energy means that it's bound more strongly.", "pairings": [{"sites_apart_Å": 5.36, "energy_above_the_nearest_pair_eV": {"r2SCAN": 0.06}}, {"sites_apart_Å": 5.37, "energy_above_the_nearest_pair_eV": {"r2SCAN": 0.07}}]}}, "stable_charges_in_HSE06": [2], "charge_transition_levels": [], "parts_alone": {"Hf_Al": {"stable_charges_in_HSE06": [1], "charge_transition_levels": []}, "Si_Al": {"stable_charges_in_HSE06": [1], "charge_transition_levels": []}}, "states": [{"method": "HSE06", "charge": 2, "stable_for_fermi_levels_eV": [0.0, 5.33], "net_spin_μB": 0, "structure": "One Hf lies on a 6-fold site of Al, with 6 O at 2.01 to 2.06 Å. One Si lies on a 6-fold site of Al, with 6 O at 1.78 to 1.82 Å. Those two atoms are 3.82 Å apart.", "energy_eV": {"HSE06": -15287.385}, "of_which_Kumagai_Oba_correction_eV": 0.662, "nearest_atoms": ["Hf 1.35 0.78 -1.10", "Si -1.35 -0.78 1.10", "O -0.21 0.13 0.08", "O -2.52 -1.66 2.13", "O -2.71 -0.20 0.05", "O -1.53 0.70 2.14", "O 0.04 -1.34 2.13", "O -1.15 -2.24 0.04", "O 2.89 1.38 -2.25", "O 1.08 -0.83 -2.28", "O 2.65 -0.29 0.02", "O 0.05 1.84 -2.21", "O 1.62 2.38 0.09", "La -1.32 -0.77 4.38", "La -4.02 -2.34 -0.01", "La -4.03 0.79 2.19", "La -1.32 -3.89 2.18", "La -1.42 -0.81 -2.26", "La 1.38 0.79 2.27", "La 1.37 -2.43 0.01", "La -1.40 2.41 0.00", "La 1.37 0.78 -4.49", "La 4.13 -0.83 -2.23", "La 4.14 2.37 0.01", "La 1.37 3.99 -2.23"]}], "search": {"charges_tried": [0, 1, 2], "r2SCAN_relaxations_in_the_small_cell": 122, "r2SCAN_relaxations_in_the_main_cell": 4, "HSE06_relaxations": 1}, "host_crystal": {"lattice": "relaxed in r²SCAN", "primitive_cell_Å": ["-2.6840 1.5496 4.3700", "-2.6840 -1.5496 -4.3700", "0.0000 -3.0992 4.3700"], "atoms_Å": ["La -2.6840 -1.5496 -1.0925", "La -2.6840 -1.5496 5.4625", "Al 0.0000 0.0000 0.0000", "Al -2.6840 -1.5496 2.1850", "O -2.8458 0.0000 3.2775", "O -2.5221 -3.0992 1.0925", "O -3.9450 -2.4646 3.2775", "O -1.4229 -0.6346 1.0925", "O -1.2610 -2.1842 3.2775", "O -4.1069 -0.9150 1.0925"], "static_permittivity_in_r2SCAN_xx_yy_zz": [25.7, 25.7, 28.8], "supercells": {"small": {"atoms": 80, "nearest_image_Å": 10.7}, "main": {"atoms": 160, "nearest_image_Å": 13.1, "matrix": [[-1, 1, -1], [-1, 1, 3], [3, 1, -1]], "k_point": [0.23, -0.23, -0.25]}, "large": {"atoms": 330, "nearest_image_Å": 16.1}}}, "run_times": ["search of many r²SCAN relaxations, four at a time, in the small cell, 7 runs (80 atoms): 585 to 1,000 s each on 16 vCPUs (AMD EPYC).", "r²SCAN relaxation, in the main cell, 7 runs: 46 to 143 s each on 8 vCPUs (AMD EPYC).", "HSE06 band edges, in the primitive cell (10 atoms): 12 s on 32 vCPUs (AMD EPYC).", "r²SCAN band edges, in the primitive cell, 2 runs (10 atoms): 6 to 11 s each on 32 vCPUs (AMD EPYC).", "HSE06 relaxation, in the main cell, 2 runs: 6 to 7 s each on one H100.", "r²SCAN relaxation, in the large cell, 2 runs: 5 to 7 s each on one H100.", "PBE0 relaxation, in the main cell, 2 runs: 6 to 9 s each on one H100.", "PBE0 band edges, in the primitive cell (10 atoms): 12 s on 32 vCPUs (AMD EPYC)."]}